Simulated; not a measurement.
{"formula": "BiCuOSe", "space_group": "P4/nmm", "property": "self-trapping of a carrier as a small polaron", "of": {"carrier": "electron"}, "method": {"name": "r²SCAN supercell at one k-point, searched from several distortions in PBEsol, with the carrier's self-interaction avoided by taking its energy from an orbital of the distorted, neutral cell and its forces from a run with a twentieth of it", "program": "VASP 6.6.1, with our DFT code for the permittivities", "known_error": "In 34 cases in oxides and halides, of which only three were free holes, it agreed with measurement on whether a carrier traps itself."}, "notes": ["A starting distortion around a single atom was calculated for Bi and Cu, and for no other element.", "The values leave out spin–orbit coupling.", "The remaining notes are on the crystal's structure and ground state.", "The ground state's two gaps alone don't show whether spin–orbit coupling has inverted the bands.", "r²SCAN puts Cu's and Ag's filled d levels too high, so such a compound's gap is typically 0.6 to 1.1 eV too narrow, and can close.", "With spin–orbit coupling a gap in r²SCAN is usually too narrow, unless the bands are inverted, so it needn't be nearer the real one than the gap without."], "values": {"trapping_energy_eV": 0.0}, "structure": {"origin_choice": 2, "cell": {"a": 3.916, "c": 9.035}, "sites": [["Bi", "2c", 0.25, 0.25, 0.3612], ["Cu", "2a", 0.75, 0.25, 0], ["O", "2b", 0.75, 0.25, 0.5], ["Se", "2c", 0.25, 0.25, 0.8276]], "relaxed_in": "r²SCAN", "starting_structure": "a calculated one from the Materials Project"}, "ground_state": {"method": "r²SCAN", "program": "our DFT code", "energy_above_hull_meV_per_atom": 0, "magnetic_order": "none"}, "notes_on_the_results": {"notes": ["The supercell has 64 atoms, and its images lie 11.1 Å apart. In that cell, at one mean-value k-point, away from Γ, VASP relaxed four starting distortions with PBEsol, in which none bound the electron, and then the likeliest of them with r²SCAN. In r²SCAN, at that k-point, the undistorted cell's lowest empty orbital is 63% on Bi, 16% on Se, 15% on O and 6% on Cu, counting only what lies within spheres about the atoms, which would miss much of it if it is s-like.", "No self-trapped electron was found. From the likeliest starting structure it spread too far to count as localised in both functionals, even when the forces that it exerts on the atoms were artificially increased. So the trapping energy is given as 0. A large polaron, wider than the cell, isn't ruled out."]}, "run_times": {"this_property": ["Our DFT code, r²SCAN single point (8 atoms, 64 k-points): 7 s on 4 vCPUs (Intel Xeon).", "Our DFT code, r²SCAN single point (8 atoms, 256 k-points): 6 s on 4 vCPUs (Intel Xeon).", "Our DFT code, r²SCAN DFPT Γ-point phonons, permittivity and Born charges with their ground state (8 atoms, 256 k-points, 1,014-point k-mesh for the density and further k-points of its own for the field's response): 2.1 min on 4 vCPUs (AMD EPYC 9R45).", "Our DFT code, r²SCAN DFPT Γ-point phonons with their ground state (8 atoms, 1,152 k-points): 6 s on one H100 GPU."]}}